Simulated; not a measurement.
{"formula": "HgCd2SeS2", "space_group": "Cmc2_1", "property": "infrared spectrum", "method": {"name": "r²SCAN+rVV10, from the harmonic vibrations at Γ and the Born charges, with the response to a field in r²SCAN", "program": "dft", "known_error": "In our tests of r²SCAN on 200 measured infrared and Raman lines of 41 crystals, half of the frequencies were within 1.6% and nine in ten within 7%, soft ones worst, but no intensity was compared with a measurement."}, "notes": ["By symmetry, the optical modes are 8A2, seen in Raman spectra alone; and 9A1 + 7B1 + 9B2, seen in both Raman and infrared spectra.", "Only a few kinds of bond are examined in naming a mode's motion, so it may also stretch others.", "The lines are at their harmonic, transverse frequencies. Stability away from Γ wasn't calculated. Intensities are areas, averaged over directions and for a mole of the formula as it's written. A relative one has the largest as 100, and is null where symmetry forbids the line. Brackets give the direction of the field that is absorbed. Only the main shares of the kinetic energy are given.", "The values leave out spin–orbit coupling.", "The remaining notes are on the crystal's structure and ground state.", "Without spin–orbit coupling, a narrow gap in r²SCAN+rVV10 of a compound of Sb, Te, Hg or Tl can be too wide as well as too narrow."], "caution": "Some of these results are doubtful; see the notes after them.", "structure": {"cell": {"a": 12.623, "b": 7.278, "c": 6.87}, "sites": [["Hg", "4a", 0, 0.1774, 0], ["Cd", "8b", 0.1722, 0.3383, 0.4831], ["Se", "4a", 0, 0.1718, 0.6115], ["S", "8b", 0.1696, 0.3363, 0.114]], "relaxed_in": "r²SCAN+rVV10", "starting_structure": "a calculated one from the Alexandria database"}, "values": {"infrared_active_lines": 25, "strongest_line_cm-1": 246, "its_intensity_km_per_mol": 310, "total_intensity_km_per_mol": 1628, "highest_polar_longitudinal_frequency_cm-1": 289, "lines": [{"frequency_cm-1": 24, "symmetry": "A1 (∥ c)", "relative_intensity": 0, "raman_active": true, "kinetic_energy": "Hg 68%, Cd 16%"}, {"frequency_cm-1": 28, "symmetry": "A2", "relative_intensity": null, "raman_active": true, "kinetic_energy": "Hg 57%, Cd 28%"}, {"frequency_cm-1": 37, "symmetry": "B2 (∥ b)", "relative_intensity": 0, "raman_active": true, "kinetic_energy": "Hg 74%"}, {"frequency_cm-1": 40, "symmetry": "A1 (∥ c)", "relative_intensity": 2, "raman_active": true, "kinetic_energy": "Cd 51%, Hg 37%"}, {"frequency_cm-1": 46, "symmetry": "B1 (∥ a)", "relative_intensity": 0, "raman_active": true, "kinetic_energy": "Hg 44%, Cd 42%"}, {"frequency_cm-1": 50, "symmetry": "B2 (∥ b)", "relative_intensity": 1, "raman_active": true, "kinetic_energy": "Cd 53%, Hg 33%"}, {"frequency_cm-1": 51, "symmetry": "A2", "relative_intensity": null, "raman_active": true, "kinetic_energy": "Cd 57%, Hg 24%, Se 15%"}, {"frequency_cm-1": 56, "symmetry": "A1 (∥ c)", "relative_intensity": 0, "raman_active": true, "kinetic_energy": "Cd 73%, Hg 16%"}, {"frequency_cm-1": 61, "symmetry": "A2", "relative_intensity": null, "raman_active": true, "kinetic_energy": "Cd 87%"}, {"frequency_cm-1": 64, "symmetry": "B1 (∥ a)", "relative_intensity": 0, "raman_active": true, "kinetic_energy": "Cd 88%"}, {"frequency_cm-1": 105, "symmetry": "B2 (∥ b)", "relative_intensity": 0, "raman_active": true, "kinetic_energy": "Cd 58%, Hg 36%"}, {"frequency_cm-1": 108, "symmetry": "A1 (∥ c)", "relative_intensity": 0, "raman_active": true, "kinetic_energy": "Cd 61%, Hg 27%"}, {"frequency_cm-1": 121, "symmetry": "B1 (∥ a)", "relative_intensity": 0, "raman_active": true, "kinetic_energy": "Cd 80%, Hg 15%"}, {"frequency_cm-1": 121, "symmetry": "A2", "relative_intensity": null, "raman_active": true, "kinetic_energy": "Cd 80%"}, {"frequency_cm-1": 127, "symmetry": "B2 (∥ b)", "relative_intensity": 0, "raman_active": true, "kinetic_energy": "Cd 89%"}, {"frequency_cm-1": 150, "symmetry": "A1 (∥ c)", "relative_intensity": 61, "raman_active": true, "kinetic_energy": "Se 77%"}, {"frequency_cm-1": 158, "symmetry": "B2 (∥ b)", "relative_intensity": 52, "raman_active": true, "kinetic_energy": "Se 80%"}, {"frequency_cm-1": 174, "symmetry": "A1 (∥ c)", "relative_intensity": 3, "raman_active": true, "kinetic_energy": "Se 76%, Cd 19%"}, {"frequency_cm-1": 174, "symmetry": "B1 (∥ a)", "relative_intensity": 78, "raman_active": true, "kinetic_energy": "Se 63%, Cd 28%"}, {"frequency_cm-1": 175, "symmetry": "B2 (∥ b)", "relative_intensity": 9, "raman_active": true, "kinetic_energy": "Se 82%"}, {"frequency_cm-1": 180, "symmetry": "A2", "relative_intensity": null, "raman_active": true, "kinetic_energy": "Se 71%, Cd 28%"}, {"frequency_cm-1": 240, "symmetry": "A1 (∥ c)", "relative_intensity": 77, "raman_active": true, "kinetic_energy": "S 87%", "motion": "stretches Cd–S and Hg–S"}, {"frequency_cm-1": 242, "symmetry": "A2", "relative_intensity": null, "raman_active": true, "kinetic_energy": "S 90%", "motion": "stretches Hg–S"}, {"frequency_cm-1": 245, "symmetry": "B1 (∥ a)", "relative_intensity": 94, "raman_active": true, "kinetic_energy": "S 80%", "motion": "stretches Cd–S and Hg–S"}, {"frequency_cm-1": 246, "symmetry": "B2 (∥ b)", "relative_intensity": 100, "raman_active": true, "kinetic_energy": "S 83%", "motion": "stretches Cd–S"}, {"frequency_cm-1": 259, "symmetry": "A1 (∥ c)", "relative_intensity": 36, "raman_active": true, "kinetic_energy": "S 84%", "motion": "stretches Cd–S"}, {"frequency_cm-1": 270, "symmetry": "B1 (∥ a)", "relative_intensity": 0, "raman_active": true, "kinetic_energy": "S 93%", "motion": "stretches Cd–S"}, {"frequency_cm-1": 271, "symmetry": "B2 (∥ b)", "relative_intensity": 8, "raman_active": true, "kinetic_energy": "S 90%", "motion": "stretches Cd–S"}, {"frequency_cm-1": 271, "symmetry": "A2", "relative_intensity": null, "raman_active": true, "kinetic_energy": "S 92%", "motion": "stretches Cd–S"}, {"frequency_cm-1": 280, "symmetry": "A2", "relative_intensity": null, "raman_active": true, "kinetic_energy": "S 90%", "motion": "stretches Cd–S"}, {"frequency_cm-1": 287, "symmetry": "A1 (∥ c)", "relative_intensity": 1, "raman_active": true, "kinetic_energy": "S 90%", "motion": "stretches Cd–S"}, {"frequency_cm-1": 288, "symmetry": "B1 (∥ a)", "relative_intensity": 0, "raman_active": true, "kinetic_energy": "S 92%", "motion": "stretches Cd–S"}, {"frequency_cm-1": 289, "symmetry": "B2 (∥ b)", "relative_intensity": 0, "raman_active": true, "kinetic_energy": "S 95%", "motion": "stretches Cd–S"}]}, "ground_state": {"method": "r²SCAN+rVV10", "program": "dft", "energy_above_hull_meV_per_atom": 29, "magnetic_order": "none"}, "notes_on_the_results": {"notes": ["The second strongest line, at 245 cm⁻¹, is 94% as strong as the strongest, so a small error could make them change places.", "The Born charges, as means over directions and each element's atoms, are 2.61 for Hg, 2.23 for Cd, −2.21 for Se and −2.44 for S."]}, "run_times": {"this_property": ["r²SCAN+rVV10 finite-difference Γ-point phonons with their ground state (12 atoms, 72 k-points): 3.8 min on 16 vCPUs (AMD EPYC).", "r²SCAN DFPT permittivity and Born charges with their ground state (12 atoms, 72 k-points, further k-points of its own for the field's response): 69 s on 16 vCPUs (AMD EPYC).", "Together these used 79 vCPU-minutes."]}}